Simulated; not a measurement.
{"formula": "Au4SnSb", "space_group": "F-43m", "property": "orbital make-up of the electronic states", "method": {"name": "r²SCAN, with Löwdin's projections of the states", "program": "our DFT code", "known_error": "In our tests on 61 crystals, our DFT code and VASP agreed within 0.05 eV on a centre and 1 point on a share nine times in ten, but another choice of orbitals often changes a share by 10 to 60% of itself, and typically moves a centre by 0.1 eV, or by 0.3 for an early metal's d and 0.7 for a metal's p."}, "notes": ["Our DFT code projects the states on free atoms' orbitals, made orthogonal by Löwdin's method, and our own script averages over energy, so counts and shares are approximate.", "A shell's centre is the mean energy of the middle 80% of its filled states, over all its element's atoms, and its marks are the means around their 10% and 90% points. Its count includes its share of the bonds, so a formally empty shell has one too.", "Energies are from the Fermi level, and states are counted down to −12 eV, or −17 for Sn 5s, Sn 5p, Sb 5s and Sb 5p. A shell may have gaps between its marks, so its centre is a mean and needn't be a level. Weight in a distant band can pull a mark far out, and the centre too.", "Densities of states are of both spins, and are converged to about 5%, except beside narrow peaks and in dips. Those at the Fermi level are averaged over about 0.1 eV, so beside a steep edge they take in its tail.", "The rest of the states lies in shells that aren't named, such as most elements' outer s, or in no orbital, as between the atoms. Most metals' empty p shells aren't projected on, so their neighbours' counts and shares take in part of that weight.", "These states are calculated without spin–orbit coupling, which would split Au 5d, Sb 5p and Sn 5p.", "The remaining notes are on the crystal's structure and ground state.", "Another structure of this formula, one from Alexandria in space group P1, lies 99 meV per atom below the crystal."], "values": {"filled_shells": {"Au 5d": {"electrons_per_atom": 9.7, "centre_eV": -4.33, "lower_mark_eV": -6.2, "upper_mark_eV": -2.5}, "Sn 5s": {"electrons_per_atom": 1.9, "centre_eV": -6.38, "lower_mark_eV": -9.2, "upper_mark_eV": -1.8}, "Sn 5p": {"electrons_per_atom": 2.3, "centre_eV": -3.65, "lower_mark_eV": -7.9, "upper_mark_eV": -0.7}, "Sb 5s": {"electrons_per_atom": 1.9, "centre_eV": -8.86, "lower_mark_eV": -10.8, "upper_mark_eV": -3.1}, "Sb 5p": {"electrons_per_atom": 3.3, "centre_eV": -3.17, "lower_mark_eV": -7.1, "upper_mark_eV": -0.5}}, "states_at_the_fermi_level_per_eV_per_atom": 0.29, "mean_states_per_eV_per_atom_in_ranges_from_the_fermi_level": {"−1.5 to 0 eV": 0.55, "−0.3 to 0 eV": 0.33, "0 to 0.3 eV": 0.33, "0 to 1.5 eV": 0.31}, "shares_at_the_fermi_level_percent": {"Sb 5p": 30, "Sn 5p": 20, "Au 5d": 13, "Sn 5s": 5, "Sb 5s": 3, "the rest": 28}, "states_at_the_fermi_level_per_eV_per_atom_of_its_element": {"Au 5d": 0.056, "Sn 5s": 0.092, "Sn 5p": 0.35, "Sb 5s": 0.049, "Sb 5p": 0.52}}, "structure": {"cell": {"a": 7.94}, "sites": [["Au", "16e", 0.625, 0.625, 0.625], ["Sn", "4a", 0, 0, 0], ["Sb", "4c", 0.25, 0.25, 0.25]], "relaxed_in": "r²SCAN", "starting_structure": "a calculated one from the Alexandria database"}, "ground_state": {"method": "r²SCAN", "program": "our DFT code", "energy_above_hull_meV_per_atom": 148, "magnetic_order": "none"}, "notes_on_the_results": {"notes": ["Within 1.5 eV of the Fermi level the density of states, per eV and atom and averaged over about 0.1 eV, is highest (1.37) at −1.35 eV. It stays above half of that from −1.48 to −1.07 eV. Within 1.5 eV of the Fermi level it is lowest (0.23) at −0.65 eV."]}, "run_times": {"this_property": ["Our DFT code, r²SCAN single point with density of states (6 atoms, 8×8×8 k-mesh, 14×14×14 k-mesh for the density of states): 60 s on 4 vCPUs (Intel Xeon)."]}}